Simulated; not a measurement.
{"formula": "MoO3", "space_group": "Pnma", "property": "relaxed structure and ground state", "method": {"name": "PBE0", "program": "dft", "in_general": "The crystal is relaxed with density functional theory in a plane-wave PAW code, using PBE0, a hybrid functional with a quarter of exact exchange, with spin. DFT starts from a learned potential's guess (PET-MAD or PET-OMat) where that lies near the starting structure, and from the starting structure too where the guess goes far. A few collinear magnetic orders are tried wherever a moment survives, and the relaxation keeps the starting symmetry unless such an order lowers it. All this is at 0 K, for perfectly ordered crystals, without zero-point energy, spin–orbit coupling, a Hubbard U or long-range dispersion forces. Here r²SCAN relaxes each crystal first and searches its magnetic orders. PBE0 then relaxes it again on a coarser k-mesh, and its energy is corrected to the usual mesh by the change that r²SCAN shows between the two. In HSE06, where we tested it, that leaves an error of about 2 meV per atom in an insulator, and up to 20 in a metal. Where both functionals give a crystal no moments and a gap of over 0.15 eV, and r²SCAN shows that the coarser mesh displaces its structure, that is corrected in the same way."}, "values": {"volume_Å3_per_atom": 14.62, "density_g_per_cm3": 4.09, "formation_energy_eV_per_atom": -1.863, "band_gap_eV": 4.27, "least_direct_gap_eV": 5.24, "magnetic_order": "none"}, "structure": {"cell": {"a": 16.38, "b": 3.653, "c": 3.91}, "sites": [["Mo", "4c", 0.0894, 0.25, 0.0775], ["O", "4c", 0.077, 0.25, 0.5161], ["O", "4c", 0.1896, 0.25, 0.0332], ["O", "4c", 0.4437, 0.25, 0.499]], "relaxed_in": "PBE0", "starting_structure": "a measured one from the Crystallography Open Database", "before_relaxation": {"space_group": "Pnma", "cell": {"a": 13.86, "b": 3.697, "c": 3.962}, "sites": [["Mo", "4c", 0.1013, 0.25, 0.085], ["O", "4c", 0.0881, 0.25, 0.5211], ["O", "4c", 0.2212, 0.25, 0.0348], ["O", "4c", 0.4361, 0.25, 0.5019]]}}, "measured": ["Measured at an unlisted temperature: a = 13.860 Å, b = 3.697 Å and c = 3.962 Å (Sitepu, Powder Diffraction, 2009; COD 9014987). The relaxed volume is 15.2% larger. In the measured cell, the relaxed fractional coordinates put every atom within 0.44 Å of its measured place."], "notes_on_the_results": {"notes": ["Relaxed MoO₃: space group Pnma, 16 atoms in the primitive cell, 14.62 Å³ per atom, 4.09 g/cm³", "Neighbours: Mo has 6 O (4 at 1.65 to 1.93 and 2 at 2.20 to 2.40 Å) [MoO₆ octahedron, uneven bonds, angles 73 to 105°]. O1 has 2 Mo at 1.73 and 2.20 Å (168° apart). O2 has 1 Mo at 1.65 Å. O3 has 3 Mo (2 at 1.93 and 1 at 2.40 Å, the nearest two 142° apart). The shortest Mo–Mo distance is 3.51 Å.", "The strongest bonds, judged by their lengths, form layers, and the shortest contact between those is O–O at 3.33 Å.", "Formation energy: −1.863 eV per atom, from bcc Mo (space group Im-3m) and O₂ molecules.", "Magnetism: no moments.", "r²SCAN had relaxed the crystal to 13.00 Å³ per atom.", "Band gap (PBE0): 4.27 eV, indirect, from the zone-boundary point k = (0, 0.5, 0.5) to Γ. The least direct gap is 5.24 eV, at Γ. On this structure r²SCAN's gap is 2.54 eV, and its least direct gap is 3.43 eV. Here k is in the reciprocal axes of the conventional cell."]}, "run_times": {"this_calculation": ["r²SCAN single point, 3 runs (16 atoms): from 8 s (30 k-points) to 19 s (50 k-points, spin-polarised) on 4 vCPUs (AMD EPYC), summing to 41 s.", "r²SCAN relaxation (16 atoms, 50 k-points, 12 steps): 46 s on 4 vCPUs (AMD EPYC).", "r²SCAN relaxation (16 atoms, 196 k-points, 2 steps): 7 s on 16 vCPUs (AMD EPYC).", "PBE0 relaxation, 2 runs (16 atoms, 30 k-points): 43 s (2 steps) and 5.5 min (15 steps) on 16 vCPUs (AMD EPYC).", "r²SCAN single point with band energies (16 atoms, 40 k-points, bands at 70 k-points): 4 s on 16 vCPUs (AMD EPYC).", "r²SCAN single point with band energies, 2 runs (16 atoms, 40 k-points): 5 s (bands at 7 k-points) and 9 s (bands at 15 k-points) on 4 vCPUs (AMD EPYC).", "PBE0 single point with band energies (16 atoms, 50 k-points, bands at 4 k-points): 51 s on 16 vCPUs (AMD EPYC).", "Together these used 2.0 vCPU-hours."]}}